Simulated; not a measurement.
{"formula": "LiFePO4", "space_group": "Pnma", "property": "the electronic and static permittivities, Born charges and optical vibrations at Γ", "method": {"name": "the dielectric response, starting from the crystal as relaxed in B3LYP", "program": "our DFT code", "run_in": "B3LYP", "as_run": ["Our DFT code calculated the response to a field and the vibrations at Γ by perturbation theory in B3LYP, for the relaxed crystal, in its magnetic order. The force constants come from a coarser k-mesh than usual, on which soft polar vibrations come out too soft."], "by_quantity": ["birefringence: B3LYP, of the electrons alone, at long wavelengths; in size", "refractive index: B3LYP, of the electrons alone, at long wavelengths"], "in_general": "Perturbation theory gives the electronic permittivity and, except in most magnets, the Born charges. Where it can't take the ground state's functional, another stands in. Harmonic vibrations give the ions' part. Against measurements, r²SCAN's electronic permittivity was typically 5% off (HSE06's 2%), at worst 31% high or 66% low, and the top frequency 3%. Across 120 crystals, r²SCAN's static permittivity was typically 4% off below 20, and 21% above. Our DFT code gives the electrons' response and force constants. A repeat uses VASP. Our own scripts take slopes where runs give only forces or Berry phases, impose symmetry and sum rules, find the modes, and apply Gonze and Lee's formulas."}, "notes": ["Our DFT code calculated the response to a field and the vibrations at Γ by perturbation theory in B3LYP, for the relaxed crystal, in its magnetic order. The force constants come from a coarser k-mesh than usual, on which soft polar vibrations come out too soft."], "structure": {"cell": {"a": 10.447, "b": 6.037, "c": 4.725}, "sites": [["Li", "4a", 0, 0, 0], ["Fe", "4c", 0.2169, 0.25, 0.4744], ["P", "4c", 0.4047, 0.25, 0.9197], ["O", "4c", 0.0408, 0.25, 0.7062], ["O", "4c", 0.4034, 0.25, 0.2422], ["O", "8d", 0.1657, 0.5468, 0.2885]], "relaxed_in": "B3LYP", "starting_structure": "a measured one from the Crystallography Open Database"}, "values": {"electronic_permittivity": 2.92, "static_permittivity": 9.7, "refractive_index": 1.71, "birefringence": 0.021, "lowest_optical_vibration_at_Γ_in_cm⁻¹": 58, "highest_vibration_at_Γ_without_the_longitudinal_shift_in_cm⁻¹": 1127, "highest_vibration_at_Γ_with_the_longitudinal_shift_in_cm⁻¹": 1161}, "notes_on_the_results": {"notes": ["Electronic permittivity ε∞, with the ions held: 2.92 along a, 2.96 along b and 2.89 along c, with a mean of 2.92. Well below the gap and above the vibrations, the mean gives a refractive index of 1.710, and the birefringence is 0.021.", "Born charges in e, as means over directions: Li +1.13 (principal values +0.86, +1.17 and +1.35), Fe +2.40 (principal values +2.07, +2.49 and +2.64), P +3.51, O1 −1.72 (principal values −2.46, −1.40 and −1.31), O2 −1.67 (principal values −2.40, −1.37 and −1.22), O3 −1.82 (principal values −2.59, −1.68 and −1.20).", "Static permittivity, with the ions free and the cell held: 10.4 along a, 10.0 along b and 8.81 along c, with a mean of 9.74. Of the 6.82 that the ions add to the mean, 1.71 comes from the vibration at 197 cm⁻¹ (kinetic energy 51% Li, 27% O and 14% Fe), 0.89 from that at 143 cm⁻¹ (83% Li and 15% O) and 0.80 from that at 212 cm⁻¹ (40% O, 30% Fe and 26% Li). The polar vibrations' mean frequency, weighted by what each adds and taken over inverse squares, is 217 cm⁻¹.", "Optical vibrations at Γ, without the longitudinal shift, run from 58 to 1127 cm⁻¹, and number 81. The lowest one's kinetic energy is 47% O, 21% Fe, 20% P and 13% Li, and the highest one's 56% O and 43% P. With the field that a long polar wave brings, the highest frequency in any direction is 1161 cm⁻¹."]}, "run_times": {"this_calculation": ["Our DFT code, B3LYP DFPT Γ-point phonons with their ground state (28 atoms, 18 k-points, spin-polarised): 2.2 h on 32 vCPUs (Intel Xeon).", "Our DFT code, B3LYP single point (28 atoms, 36 k-points, spin-polarised): 6.6 min on 16 vCPUs (AMD EPYC).", "Our DFT code, B3LYP DFPT permittivity and Born charges with their ground state (28 atoms, 36 k-points, spin-polarised): 24 min on 32 vCPUs (AMD EPYC).", "Together these used 84 vCPU-hours."]}}